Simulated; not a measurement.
{"formula": "Sr2InTaO6", "space_group": "Fm-3m", "property": "electric field gradients and quadrupole couplings", "method": {"name": "r²SCAN", "program": "dft", "known_error": "In our tests on 74 crystals, 83 quadrupole couplings of various elements lay typically 10% from the measured ones, and within 25% four times in five, though small ones can be far off."}, "notes": ["The gradients are for atoms at rest. Vzz is the tensor's principal value of largest size. A coupling is the size of eQVzz/h, for the isotope's tabulated quadrupole moment Q (Stone, IAEA, INDC(NDS)-0833, 2021).", "Spin–orbit coupling is left out, which can move the gradients at and beside In and Ta. In our tests it moved some heavy elements' by next to nothing, and Bi's in Bi₂Se₃ by over half.", "The remaining notes are on the crystal's structure and ground state.", "In a wide-gap oxide of Ti, V, Nb, Ta, Mo or W, the gap in r²SCAN is typically 0 to 15% below the measured edge of absorption, by our tests.", "With spin–orbit coupling a gap in r²SCAN is usually too narrow, so it needn't be nearer the real one than the gap without."], "structure": {"cell": {"a": 8.174}, "sites": [["Sr", "8c", 0.25, 0.25, 0.25], ["In", "4a", 0, 0, 0], ["Ta", "4b", 0.5, 0.5, 0.5], ["O", "24e", 0.2589, 0, 0]], "relaxed_in": "r²SCAN", "starting_structure": "a calculated one from the Materials Project"}, "values": {"sites": {"Sr": {"Vzz_1e21_V_per_m2": 0.0}, "In": {"Vzz_1e21_V_per_m2": 0.0}, "Ta": {"Vzz_1e21_V_per_m2": 0.0}, "O": {"Vzz_1e21_V_per_m2": 2.36, "asymmetry": 0.0, "Vzz_axis": "along ⟨100⟩ (along its bonds to In and Ta)", "isotope": "17O", "quadrupole_coupling_size_MHz": 1.46, "highest_NQR_line_MHz": 0.438}}}, "ground_state": {"method": "r²SCAN", "program": "dft", "energy_above_hull_meV_per_atom": 38, "magnetic_order": "none"}, "notes_on_the_results": {"notes": ["Among the atoms of O, Vzz lies along 3 different directions.", "By Löwdin's projections, O's p orbital along the axis of Vzz holds 1.62 electrons, and the two across it 1.70 each on average. These counts move charge from anions to cations, so they compare only between sites with like neighbours, and to about 0.03 electron. In our tests an imbalance of under 0.2 electron followed the gradient poorly.", "The remaining notes are on the crystal's structure and ground state.", "The crystal lies 38 meV per atom above another structure of this formula, a measured one (COD 1544359) in space group P2_1/c."]}, "run_times": {"this_property": ["r²SCAN single point with electric field gradients (10 atoms, 7×7×7 k-mesh): 8 s on 4 vCPUs (AMD EPYC).", "r²SCAN single point (10 atoms, 7×7×7 k-mesh): 6 s on 4 vCPUs (AMD EPYC).", "Together these used 56 vCPU-seconds."]}}